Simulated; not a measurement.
{"formula": "KPrGeSe4", "space_group": "P2_1", "property": "refractive index and optical absorption", "method": {"name": "r²SCAN+rVV10 by independent particles, moved to HSE06's gap, without excitons, local fields, phonons or spin–orbit coupling", "program": "our DFT code"}, "notes": ["The 4f electrons of Pr are held in the core, so every transition from or to them is missing, and the real crystal can absorb light below these onsets.", "The onsets share the error of HSE06's gap. In our tests on six semiconductors with 4f electrons in the core, HSE06's gap was narrower than the measured one, mostly an edge of absorption, by 0.35 eV on average and by up to 0.6.", "Coordinates of k are in the reciprocal axes of the conventional cell.", "The remaining notes are on the crystal's structure and ground state.", "Pr is calculated as trivalent, with its 4f electrons held in the core, so their moment and levels are left out. Its PAW file is pslibrary's, regenerated with an added f projector that was set by agreement with VASP.", "The gap in r²SCAN+rVV10 is usually too narrow, but the 4f levels that are left out, above all Pr's and Tb's, can really lie inside a wide gap, and make the real one narrower still."], "structure": {"cell": {"a": 6.867, "b": 7.035, "c": 8.882, "beta": 107.89}, "sites": [["K", "2a", 0.2437, 0, 0.4376], ["Pr", "2a", 0.2695, 0.9951, 0.9459], ["Ge", "2a", 0.2819, 0.5256, 0.1847], ["Se", "2a", 0.0793, 0.5792, 0.921], ["Se", "2a", 0.0833, 0.5301, 0.3539], ["Se", "2a", 0.4687, 0.2681, 0.765], ["Se", "2a", 0.4884, 0.252, 0.2207]], "relaxed_in": "r²SCAN+rVV10", "starting_structure": "a measured one from the Crystallography Open Database"}, "values": {"refractive_index_at_long_wavelengths": 2.4, "electronic_permittivity": 5.75, "refractive_index_at_589_nm": 2.57, "refractive_index_at_589_nm_by_polarisation": {"nearly perpendicular to the ab plane": 2.47, "along b": 2.61, "at 3° from a": 2.63}, "birefringence_at_long_wavelengths": 0.115, "birefringence_at_589_nm": 0.163, "abbe_number": null, "onset_of_direct_absorption_at_1_per_μm_eV": 2.73, "onset_above_band_gap_eV": 0.22, "onset_of_direct_absorption_at_10_per_μm_eV": 3.31, "direct_absorption_at_589_nm_per_μm": 0, "efficiency_of_an_ideal_solar_cell_0.5_μm_thick_by_direct_absorption_percent": 8.4}, "ground_state": {"method": "r²SCAN+rVV10", "program": "our DFT code", "energy_above_hull_meV_per_atom": 0, "magnetic_order_without_4f_moments": "none"}, "notes_on_the_results": {"notes": ["Every transition is moved up by 0.53 eV, which makes the least direct gap 2.57 eV, as in HSE06. The band gap in HSE06 is 2.52 eV, and without phonons nothing is absorbed between the two.", "The transition across r²SCAN+rVV10's least direct gap, at a point near k = (0.05, 0, −0.18), is weak: its Kane energy 2|p|²/m is 0.14 eV, as a mean over polarisations. The first transition at that point whose mean Kane energy is 1 eV or more lies 0.48 eV higher.", "Some polarisation reaches 1 per μm at 2.70 eV, and at 2.95 eV all of them do, a spread of 0.25 eV. The first polarisation lies along b and the last perpendicular to the ab plane, 90° apart.", "Up to 10 eV, the mean ε₂, smoothed, has a peak of 11 at 6.4 eV.", "The mean index rises by 0.1857 from 656 to 486 nm, for an Abbe number of 8.5, which doesn't count, since the crystal absorbs at or near those wavelengths.", "Sunlight (AM1.5G) offers 6.0 mA/cm² above the band gap of 2.52 eV, of which a film 500 nm thick on a mirror, with no reflection at its front, absorbs 4.1. With only the radiative loss of a perfect absorber with that gap, a film's efficiency would be 8.4%."], "on_the_method": {"known_error": "We have no test with 4f electrons held in the core, and in our tests on 54 other crystals with direct gaps over 1.2 eV, it missed the refractive index measured below the gap by 3% on average."}}, "run_times": {"this_property": ["Our DFT code, HSE06 single point with band energies (14 atoms, 24 k-points, bands at 5 k-points): 4.5 min on 16 vCPUs (AMD EPYC).", "Our DFT code, r²SCAN+rVV10 single point with independent-particle optics, 2 runs (14 atoms, 48 k-points): 81 s (1 k-point for the optics, 37 empty bands) and 23 min (83 empty bands) on 4 vCPUs (AMD EPYC).", "Together these used 2.8 vCPU-hours."]}}